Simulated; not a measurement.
{"film": "amorphous In–Ga–Zn oxide (In:Ga:Zn = 1:4:1)", "defect": "an oxygen vacancy", "method": "Plane-wave PAW DFT in VASP 6.6.1, with the potentials In_d, Ga_d_GW, Zn, O and H, at 450 eV, in a periodic amorphous cell of about 72 metal atoms, made self-consistent at the one k-point (¼, ¼, ¼). Each run begins with a rough one in PBEsol, which in a charged cell gives a BRMIX warning, as it starts from neutral atoms. Every run is a single point at a structure that r²SCAN relaxed in our DFT code, in a cell that a learned potential had quenched. A defect's structure is a minimum from a search about one site. It needn't be the lowest there, nor its charge the stable one. The cell has one defect for about 100 O, and a uniform background cancels any charge. Its O are matched to the perfect film's by the least movement, which also names any vacant site, and a distance from the defect is from the nearest of that site and its H. The O K edge is the absorption of X-rays by one O's 1s electron, in the dipole approximation, as the mean of three polarisations. The cell is made self-consistent, without spin, with a whole 1s electron or half of one taken from that O and from the cell, in the meta-GGA r²SCAN or LAK. With that density held, the empty levels are found at four special k-points. A line's energy is its level, plus the cost in total energy of the whole hole in the same functional, plus one constant for each method, which puts crystalline ZnO's highest peak at 537.6 eV, the median of seven published spectra, which span 1.1 eV. Lines are Gaussians, 1 eV wide at half height, and there are no vibrations or excitations of a second electron. Everything is for 528 to 548 eV. The edge is where the cross-section first reaches 0.25 Mb, the mean energy is weighted by it, and a peak is a maximum that stands out by 3% of the highest. An initial-state shift is the depth of r²SCAN's 1s level with no hole, less the mean in the perfect cell. For that, the levels of the half of the atoms that lie furthest from the defect are aligned with the perfect cell's. The O is the hydroxyl's, or at a vacancy the one within 4 Å whose level the vacancy changes most, up or down. It's compared with the O at the same site of the perfect film. A film's spectrum would be the mean over all its O. The initial-state shifts aren't corrected for the charged defect's periodic images or background. In, Ga and Zn count as bonded to O within 2.65, 2.35 and 2.5 Å, and to H within 2.45, 2.2 and 2.25, and H to O within 1.3.", "film's_making": "The film is modelled by 8 cubic, periodic and stoichiometric cells of 174 atoms, with no surface and no hydrogen of their own. A learned potential cooled each from a melt, at 10 K/ps from 1,900 to 700 K, at no pressure. r²SCAN relaxed the cells to zero pressure, though a cube keeps a shear stress of about 1 GPa, and aged them: it put a vacancy (neutral, and +2) or a proton at each O, or a hydride beside each metal atom, relaxed, undid that and relaxed again, and kept any form that was over 0.04 eV lower with no O–O or metal–metal bond. A wider search can still find lower ones. A sputtered or ALD film isn't made so, and its structure may differ.", "known_errors": "At three sites in r²SCAN with a whole hole, a 3×3×3 mesh in place of the four k-points changed the cross-section by 1% on average, and moved the edge and peaks by at most 0.1 eV, though a faint peak can come or go. No larger cell was tried, and no second code has repeated a spectrum.", "lab_check": "Six measured peaks of crystalline β-Ga₂O₃, In₂O₃ and Mg(OH)₂ were compared with our nearest ones. On the scale that we had fixed beforehand, from the highest peaks of ZnO and MgO, r²SCAN's with a whole hole were 1.0 eV off on average, or 30% of the peaks' spacing, which misses our bar of 15%. That matched different peaks of MgO, so after seeing the spectra we set the scale here on ZnO alone. On it the miss is 0.5 eV (15%) with a whole hole in either functional, which is no fresh test. Half a hole does as well on the oxides, but gives no separate first peak in the hydroxide. The heights weren't checked, and we found no measured spectrum of a film like these or of a defect.", "series": "O K edges: oxygen vacancies in amorphous In–Ga–Zn oxide (In:Ga:Zn = 1:4:1)", "cell": {"name": "cell 6, site 136", "atoms_with_no_defect": "In12 Ga48 Zn12 O102", "side_Å": 13.08, "film's_density_g/cm³": 5.53}, "charge": "+2", "metals_about_the_vacant_site_in_the_perfect_film": "Ga2Zn", "atoms_within_4_Å_of_the_defect_or_described_below,_by_their_numbers_in_this_cell,_xyz_in_Å": "the vacant site: 0.00 0.00 0.00; O 86: -0.18 0.39 1.36; Zn 66: 0.97 1.67 0.47; Ga 57: 0.28 -1.36 1.81; O 102: 1.82 1.27 -1.31; Ga 23: 1.27 -0.18 -2.28; O 95: -0.42 -0.11 -2.99; In 10: -2.10 1.51 1.59; O 112: 1.88 -2.18 1.15; O 115: 1.06 -2.08 -2.10; O 85: -1.04 -2.59 1.56; O 160: -2.49 2.44 -0.30; O 94: -3.24 -0.16 1.51; O 158: 0.49 3.55 0.20; O 137: 2.45 2.21 1.64; Ga 35: -0.57 -1.96 -3.14; O 103: 3.82 -0.30 0.38; Zn 71: -2.87 -2.06 1.56; O 104: 0.70 -1.50 3.63", "about_this_form": ["The perfect film here is a lower form of the cell, to which the search for this defect led.", "The film doesn't go back once this defect is undone, so its changes include a lasting rearrangement."], "O": "atom 86", "is": "the most changed O within 4 Å", "neighbours_(and_how_many_O_each_metal_has)": "Ga at 1.87 Å (4 O), Zn at 1.93 Å (4 O), In at 2.23 Å (6 O)", "from_the_defect_Å": 1.43, "in_the_perfect_film": "Ga at 1.84 Å (4 O), In at 2.05 Å (5 O), Zn at 2.06 Å (5 O)", "moved_from_there_Å": 1.26, "initial-state_shift_in_r²SCAN_eV": 0.03, "of_which_the_change_from_the_perfect_film_eV": 0.48, "absorption_in_the_perfect_film": {"cross-section_in_Mb_at_every_0.5_eV_from_528_eV": {"r²SCAN, whole hole": "0.00 0.00 0.00 0.00 0.00 0.02 0.07 0.21 0.39 0.60 0.73 0.75 0.84 0.98 0.99 0.90 0.78 0.70 0.63 0.55 0.49 0.48 0.55 0.60 0.61 0.56 0.47 0.41 0.42 0.45 0.45 0.44 0.44 0.46 0.50 0.52 0.49 0.41 0.34 0.32 0.33", "r²SCAN, half a hole": "0.00 0.00 0.00 0.00 0.01 0.03 0.10 0.22 0.38 0.56 0.68 0.73 0.82 0.94 0.98 0.96 1.00 0.98 0.82 0.66 0.58 0.62 0.72 0.76 0.73 0.66 0.56 0.53 0.56 0.56 0.53 0.50 0.49 0.54 0.61 0.64 0.57 0.46 0.41 0.39 0.38", "LAK, whole hole": "0.00 0.00 0.00 0.00 0.00 0.02 0.09 0.24 0.42 0.62 0.72 0.75 0.87 0.98 0.95 0.85 0.74 0.68 0.61 0.52 0.45 0.45 0.52 0.56 0.57 0.52 0.45 0.41 0.42 0.43 0.43 0.43 0.43 0.46 0.50 0.52 0.47 0.38 0.33 0.32 0.32"}, "peaks_in_eV_(and_Mb)": {"r²SCAN, whole hole": "534.7 (1.01), 539.8 (0.61), 545.6 (0.52)", "r²SCAN, half a hole": "536.2 (1.02), 539.5 (0.76), 542.2 (0.56), 545.4 (0.64)", "LAK, whole hole": "534.6 (0.99), 539.8 (0.57), 545.4 (0.52)"}, "edge_eV": {"r²SCAN, whole hole": 531.62, "r²SCAN, half a hole": 531.61, "LAK, whole hole": 531.53}, "mean_energy_eV": {"r²SCAN, whole hole": 538.73, "r²SCAN, half a hole": 538.99, "LAK, whole hole": 538.67}}, "absorption_with_the_defect": {"cross-section_in_Mb_at_every_0.5_eV_from_528_eV": {"r²SCAN, whole hole": "0.00 0.00 0.00 0.00 0.00 0.00 0.02 0.09 0.28 0.59 0.87 0.99 1.05 1.09 1.18 1.09 0.80 0.70 0.79 0.78 0.70 0.62 0.49 0.38 0.33 0.30 0.32 0.32 0.28 0.25 0.26 0.30 0.33 0.36 0.37 0.39 0.36 0.31 0.31 0.35 0.39", "r²SCAN, half a hole": "0.00 0.00 0.00 0.00 0.00 0.01 0.05 0.14 0.28 0.46 0.64 0.79 0.90 1.06 1.29 1.24 1.01 1.03 1.18 1.15 0.97 0.84 0.70 0.56 0.45 0.43 0.44 0.37 0.32 0.31 0.34 0.38 0.40 0.41 0.43 0.41 0.35 0.33 0.36 0.40 0.40", "LAK, whole hole": "0.00 0.00 0.00 0.00 0.00 0.01 0.03 0.12 0.35 0.67 0.90 0.99 1.09 1.17 1.18 0.93 0.65 0.66 0.78 0.74 0.67 0.61 0.48 0.37 0.32 0.29 0.30 0.31 0.28 0.25 0.26 0.28 0.32 0.35 0.36 0.36 0.33 0.30 0.31 0.36 0.38"}, "peaks_in_eV_(and_Mb)": {"r²SCAN, whole hole": "535.1 (1.19), 537.2 (0.81), 545.5 (0.39)", "r²SCAN, half a hole": "535.2 (1.31), 537.1 (1.20), 545.1 (0.43)", "LAK, whole hole": "534.8 (1.19), 537.1 (0.78), 545.3 (0.37)"}, "edge_eV": {"r²SCAN, whole hole": 531.94, "r²SCAN, half a hole": 531.92, "LAK, whole hole": 531.82}, "mean_energy_eV": {"r²SCAN, whole hole": 538.06, "r²SCAN, half a hole": 538.34, "LAK, whole hole": 537.96}}, "change_from_the_perfect_film_eV": {"edge": {"r²SCAN, whole hole": 0.31, "r²SCAN, half a hole": 0.31, "LAK, whole hole": 0.29}, "mean energy": {"r²SCAN, whole hole": -0.67, "r²SCAN, half a hole": -0.65, "LAK, whole hole": -0.71}}, "run_times": ["r²SCAN ground state, with core levels and field gradients, in VASP, 2 runs (173 to 174 atoms): 733 to 758 s each on 16 vCPUs (AMD EPYC, Intel Xeon).", "r²SCAN single point with a core hole, and its absorption at that density, in VASP, 2 runs (173 to 174 atoms): 2,432 to 3,243 s each on 16 vCPUs (Intel Xeon).", "r²SCAN single point with half a core hole, and its absorption at that density, in VASP, 2 runs (173 to 174 atoms): 1,853 to 2,341 s each on 16 vCPUs (AMD EPYC, Intel Xeon).", "LAK single point with a core hole, and its absorption at that density, in VASP, 2 runs (173 to 174 atoms): 2,588 to 3,685 s each on 16 vCPUs (AMD EPYC, Intel Xeon).", "LAK ground state, with core levels and field gradients, in VASP, 2 runs (173 to 174 atoms): 705 to 716 s each on 16 vCPUs (AMD EPYC, Intel Xeon)."]}